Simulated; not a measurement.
{"formula": "CsKTlCl3", "space_group": "P2_1/m", "property": "spin–orbit splittings at the band edges", "method": {"name": "r²SCAN with spin–orbit coupling", "program": "dft", "known_error": "In our tests on 11 semiconductors with no atom heavier than tellurium, r²SCAN's split-off energies were typically 5% under the measured ones (in Carrier and Wei, arXiv:cond-mat/0403409), while its gaps are usually too narrow, and its spin splittings have had only one test against measurement (Sakano et al., arXiv:1205.3005)."}, "notes": ["The bands, and so the gap, were made self-consistent with spin–orbit coupling, with no atom moved.", "The crystal has an inversion, which with time reversal keeps every level twofold, so no band's spins are split.", "Coordinates of k are in the reciprocal axes of the conventional cell.", "The remaining notes are on the crystal's structure and ground state.", "Without spin–orbit coupling, the gap in r²SCAN+rVV10 of a halide of Tl or Pb is typically about 10% too narrow.", "With spin–orbit coupling a gap in r²SCAN+rVV10 is usually too narrow, so it needn't be nearer the real one than the gap without."], "structure": {"cell": {"a": 7.986, "b": 4.397, "c": 12.03, "beta": 102.99}, "sites": [["Cs", "2e", 0.1581, 0.25, 0.2012], ["K", "2e", 0.735, 0.25, 0.451], ["Tl", "2e", 0.3676, 0.25, 0.8575], ["Cl", "2e", 0.0592, 0.25, 0.6556], ["Cl", "2e", 0.54, 0.25, 0.6477], ["Cl", "2e", 0.7663, 0.25, 0.0087]], "relaxed_in": "r²SCAN+rVV10", "starting_structure": "a calculated one from the Alexandria database"}, "values": {"r²SCAN_gap_without_the_coupling_eV": 3.68, "r²SCAN_gap_with_the_coupling_eV": 3.51, "valence_top_at": "near k = (0.17, 0.33, −0.42)", "conduction_bottom_at": "near k = (0.5, 0.48, −0.46)", "valence_spin_splitting_meV": 0, "valence_spin_splitting_coefficient_α_eV_Å": 0, "conduction_spin_splitting_meV": 0, "conduction_spin_splitting_coefficient_α_eV_Å": 0}, "ground_state": {"method": "r²SCAN+rVV10", "program": "dft", "energy_above_hull_meV_per_atom": 47, "magnetic_order": "none"}, "notes_on_the_results": {"notes": ["Without the coupling, neither edge is a threefold level that lies clear of the other bands, so no split-off energy is given."]}, "run_times": {"this_property": ["r²SCAN single point, 2 runs (12 atoms): 14 s (24 k-points) and 28 s (100 k-points) on 4 vCPUs (Intel Xeon).", "r²SCAN single point with band energies, 3 runs (12 atoms, 24 k-points): from 8 s to 16 s (both of those: bands at 70 k-points) on 16 vCPUs (Intel Xeon), summing to 37 s.", "r²SCAN single point with band energies (12 atoms, 24 k-points, bands at 30 k-points): 22 s on 4 vCPUs (Intel Xeon).", "r²SCAN+SOC single point with band energies (12 atoms, 24 k-points, with a search for the band edges over many further k-points): 33 s on 16 vCPUs (Intel Xeon).", "Together these used 23 vCPU-minutes."]}}